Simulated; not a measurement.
{"formula": "VWPd4", "space_group": "P4/mmm", "property": "magnetic ground state among collinear orders", "method": {"name": "r²SCAN", "program": "dft", "known_error": "On metals of V to Ni other than oxides and halides in our tests, it told rightly whether a magnet has a net moment or is an antiferromagnet in 82 of 96, made strong magnets' net moments 14% too large on average, and gave moments to 13 of 22 that have no magnetic order. Its competing phases and elements may have used any of our builds. Put on one zero, their energies agreed within 0.13 meV per atom in nine of ten, but about one magnetic run in fifty ended in another state."}, "notes": ["The moments are spins alone, and a site's is that within a sphere whose radius is about 0.4 of its atom's shortest bond.", "The values with spin–orbit coupling rest on a further run, with no atom moved and the spins started along c. All the others leave it out.", "Plain r²SCAN's moments in the antiferromagnetic metals that we tested were about right where the measured ones are large, but 1 to 2 μB too high where those are about 2 μB or less. Plain r²SCAN also gives moments, small or large, to many metals that have no magnetic order."], "caution": "Some of these results are doubtful; see the notes after them.", "values": {"magnetic_order": "antiferromagnetic", "kind_of_order_is_decided_in_this_method": true, "net_moment_μB_per_formula_unit": 0.0, "site_moments_μB": {"V": [1.66, -1.66]}, "with_spin_orbit": {"sizes_of_spin_moments_μB": {"V": 1.62}}, "without_it_on_the_same_k_points": {"sizes_of_spin_moments_μB": {"V": 1.63}}, "list_of_orders": [{"order": "the ground state's order (spins opposed in half of the V–V pairs at 2.77 Å, all at 3.92 Å and all at 11.58 Å)", "energy_meV_per_magnetic_atom": -81}, {"order": "spins opposed in half of the V–V pairs at 2.77 Å, all at 3.92 Å and none at 11.58 Å", "energy_meV_per_magnetic_atom": -78}, {"order": "spins opposed in half of the V–V pairs at 2.77 Å, all at 3.92 Å and half at 11.58 Å", "energy_meV_per_magnetic_atom": -75}, {"order": "spins opposed in all of the V–V pairs at 2.77 Å, none at 3.92 Å and all at 11.58 Å", "energy_meV_per_magnetic_atom": -49}, {"order": "parallel spins", "energy_meV_per_magnetic_atom": 0}]}, "structure": {"cell": {"a": 2.758, "c": 11.681}, "sites": [["V", "1a", 0, 0, 0], ["W", "1d", 0.5, 0.5, 0.5], ["Pd", "2g", 0, 0, 0.3353], ["Pd", "2h", 0.5, 0.5, 0.1569]], "relaxed_in": "r²SCAN", "starting_structure": "a calculated one from the Alexandria database"}, "ground_state": {"method": "r²SCAN", "program": "dft", "energy_above_hull_meV_per_atom": 48}, "notes_on_the_results": {"notes": ["By their coarse meshes of k-points, the list's energies can be several meV off.", "Spins are opposed in half of the V–V pairs at 2.76 Å and in all at 3.90 Å. The spins form alternating (101) layers, 2.7 Å apart.", "This is the lowest state found from ten collinear starts. The list's distances and energies, per V, are from rougher runs with fewer k-points, on the structure relaxed from parallel spins. With the two compared states relaxed and with the full k-points, this state lies 89 meV per V below parallel spins. The list leaves out further states, from −37 up.", "In its magnetic order, a distortion strains the crystal by up to 0.4%, which is averaged out in the structure that is given."]}}